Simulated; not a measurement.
{"material": "amorphous SiO₂/largely crystalline HfO₂ with an oxide layer of 50% Sr and 50% Zr", "family": "dipole layers between amorphous silica and largely crystalline hafnia", "design": {"dopant": "Zr", "codopant": "Sr", "share": 50}, "added_cations_1e14_per_cm2": {"Sr": 3.63, "Zr": 3.63}, "method": "Learned potentials made this structure. NEP89 quenched the two films, and PET-MAD relaxed them, and then, with every mass set to 25 u, melted the middle of the stack at 5000 K, held it at 3200 K for 4.5 ps, cooled it to 1400 K in 9 ps and then to 100 K, and relaxed it. r²SCAN at 500 eV (PAW, Γ point, dipole correction) then relaxed it for up to 12 steps, towards 0.12 eV/Å. Atoms tagged 0 stayed where the potentials put them, and those tagged 2 moved as one body. The undoped stacks' and crystalline oxides' values were calculated beforehand in the DFT code, with the same PAW files. A threshold shift is the vacuum step of a blank, which is the same stack with a layer of HfO₂, less this stack's.", "check_against_measurements": "This method missed its check: for six elements, differences between mean shifts were 0.32 V off, where 0.25 was allowed and predicting no change gives 0.44. That supports a large change's direction, and not its size. The other quantities are unchecked. Measured with Sr alone, in other stacks: the most negative of five caps of unknown dose (Kirsch et al., Applied Physics Letters, 2008), whose shifts were 0.25 to 0.6 V in size (Sivasubramani et al., VLSI Symposium 2007). No measured shift was compared for Zr.", "limits": "There is no silicon channel, gate metal or fixed charge, and the layer was put at the interface by hand. The potentials have no explicit long-range electrostatics. PET-MAD's energies favour large dipoles more than r²SCAN's do, so it probably exaggerates differences between layers. The slab's free faces can set its gap. The melt's height is fixed by an assumed volume for each oxide, which the added thickness mostly repeats.", "note": "This is one small glass. Its step scatters from glass to glass by 0.6 to 1.2 V, depending on the layer, so only the mean of many is a prediction. A state's shares are as the DFT code divides it among the atoms, and another division would give other shares.", "zero_of_the_shifts": "The blank only adds HfO₂ to HfO₂, which should shift nothing, yet its vacuum step lies 0.26 ± 0.05 V from that of the stack with no layer, for an unknown cause. So the zero of these shifts is unsure by about that much, and those from the blank were mostly more negative than the measured ones.", "threshold_shift_of_all_cells_V": {"mean": -0.602, "standard_error": 0.078, "cells": 128, "mean_from_the_stack_with_no_layer": -0.338}, "r2SCAN": {"vacuum_step_hafnia_less_silica_eV": -1.495, "slab_gap_eV": 3.991, "highest_filled_state_shares": {"O": 0.94, "Si": 0.0, "Hf": 0.05, "Sr": 0.0, "Zr": 0.0}, "lowest_empty_state_shares": {"O": 0.39, "Si": 0.0, "Hf": 0.6, "Sr": 0.0, "Zr": 0.01}, "threshold_shift_V": -0.15, "largest_force_left_eV_per_angstrom": 0.107, "dopants": {"Sr": {"effective_coordination_number": 5.42, "oxygen_bond_angstrom": 2.574, "share_of_its_oxygens_on_Si": 0.53, "share_of_its_oxygens_on_Hf": 0.47}, "Zr": {"effective_coordination_number": 4.9, "oxygen_bond_angstrom": 2.052, "share_of_its_oxygens_on_Si": 0.48, "share_of_its_oxygens_on_Hf": 0.52}}, "Si_O_Si_bridges": 41, "oxygens_on_one_Si": 14, "O_O_bonds": 0}, "structure_from_the_learned_potentials": {"cell_angstrom": [10.5, 10.5, 29.0], "elements": "O Si Si O O Si Si O O Si O O Si O O O O O Si O O O O O O O O O Si O O Si O O O Si Si O O O Si O O O Si O O Si O O Si Si Si O Si O O O O Si O O Si Si Si O Si Si O O O O O O Hf O Hf Hf O O O O Hf Hf O Hf O O O O O O Hf Hf O O Hf Hf O O Hf O O Hf Hf O O O O Hf Hf O O Hf O O Hf O O O O O Hf O O Hf O Hf O Hf O O O O Hf O O O Hf O O O O Hf O O Sr Zr O O O Sr Zr Zr Sr O O O Sr Zr O O O O", "tags": "01110100000101101000111101010101000000001111011110100011100101011101100111221122212122111222121122112212222111121121112212121211122222121122112111111111111111111111", "positions_angstrom": [[0.079, 10.281, 7.684], [6.046, 1.08, 13.769], [6.949, 6.112, 10.917], [1.028, 3.516, 9.858], [1.404, 2.57, 7.48], [7.164, 3.827, 8.996], [5.028, 10.358, 7.049], [2.867, 2.865, 5.37], [10.083, 4.404, 7.704], [9.795, 4.608, 6.093], [2.537, 8.238, 8.453], [8.539, 3.284, 9.569], [1.362, 2.436, 5.859], [8.868, 9.057, 11.708], [4.302, 1.728, 10.04], [9.0, 10.304, 5.525], [6.819, 7.763, 10.67], [5.268, 10.115, 8.628], [1.043, 3.939, 8.28], [8.203, 4.44, 5.741], [8.488, 9.184, 9.116], [5.515, 5.956, 11.791], [1.828, 2.212, 12.142], [0.51, 8.886, 10.101], [4.459, 1.349, 6.745], [0.834, 10.005, 12.44], [0.972, 0.906, 5.469], [3.962, 9.909, 11.123], [0.024, 10.211, 6.047], [2.982, 6.385, 11.962], [4.045, 9.175, 6.516], [4.574, 3.314, 10.37], [6.815, 3.069, 7.524], [0.403, 8.743, 5.526], [2.076, 5.134, 7.885], [9.358, 0.05, 8.737], [3.682, 5.298, 8.107], [0.218, 3.483, 5.332], [10.279, 6.094, 5.643], [7.656, 1.917, 5.406], [5.611, 1.216, 16.531], [0.415, 7.387, 12.299], [9.828, 2.865, 12.029], [4.129, 3.749, 11.872], [0.621, 7.326, 6.266], [4.04, 4.742, 9.642], [3.269, 3.884, 16.113], [4.965, 0.181, 10.15], [6.616, 10.403, 10.729], [2.228, 7.192, 6.055], [0.016, 8.905, 11.668], [4.264, 2.882, 6.216], [7.805, 0.562, 6.27], [8.265, 0.832, 7.815], [0.817, 3.269, 11.48], [6.207, 3.186, 10.2], [6.932, 5.426, 9.374], [6.435, 10.212, 6.266], [4.238, 3.925, 7.474], [1.397, 6.256, 11.61], [4.31, 6.599, 7.354], [1.279, 6.454, 10.017], [3.308, 7.849, 7.064], [4.145, 5.294, 12.39], [1.125, 7.784, 9.105], [9.514, 0.804, 10.139], [7.058, 3.302, 5.954], [7.709, 9.113, 10.524], [0.828, 5.106, 14.938], [5.545, 3.432, 5.337], [0.199, 7.421, 7.85], [6.446, 10.041, 14.241], [9.922, 7.361, 19.987], [2.012, 7.4, 19.669], [4.315, 3.88, 22.142], [0.433, 3.883, 23.617], [5.81, 9.246, 19.532], [3.41, 7.38, 18.134], [5.731, 5.635, 21.659], [3.201, 5.63, 21.854], [2.875, 0.379, 23.665], [7.66, 8.845, 18.939], [6.979, 2.129, 23.243], [0.789, 5.684, 19.547], [8.452, 5.63, 21.855], [6.98, 9.129, 23.243], [5.974, 2.038, 15.169], [3.21, 9.181, 13.928], [5.952, 7.233, 14.889], [8.124, 7.378, 23.666], [5.684, 3.883, 23.614], [5.728, 2.133, 21.657], [5.746, 2.046, 19.611], [1.73, 9.128, 23.244], [9.474, 2.128, 17.987], [7.106, 0.628, 19.686], [1.73, 5.629, 23.245], [4.316, 7.38, 22.144], [6.984, 3.637, 19.166], [5.21, 8.496, 17.71], [1.73, 2.129, 23.243], [0.434, 0.383, 23.616], [7.54, 6.037, 18.622], [9.567, 3.88, 22.143], [9.566, 7.382, 22.143], [0.433, 7.384, 23.619], [0.479, 2.134, 21.659], [9.819, 3.969, 19.95], [9.785, 0.422, 20.032], [8.926, 7.479, 18.127], [5.875, 5.451, 19.514], [3.202, 9.129, 21.855], [8.192, 4.328, 16.194], [2.569, 5.609, 15.48], [8.125, 0.379, 23.665], [4.742, 5.525, 17.898], [8.613, 0.244, 18.41], [4.54, 3.805, 19.958], [2.874, 7.377, 23.667], [3.201, 2.132, 21.854], [10.074, 9.302, 18.006], [8.451, 9.131, 21.854], [2.836, 9.652, 15.815], [2.876, 3.879, 23.668], [2.37, 9.159, 17.846], [9.565, 0.381, 22.141], [4.6, 0.339, 19.967], [8.649, 4.153, 18.082], [6.953, 0.421, 17.031], [4.315, 0.381, 22.142], [5.683, 0.384, 23.615], [0.481, 5.634, 21.66], [8.452, 2.131, 21.853], [5.683, 7.383, 23.618], [1.0, 9.295, 19.505], [0.48, 9.133, 21.658], [2.201, 5.627, 17.781], [4.821, 7.368, 19.953], [6.98, 5.629, 23.244], [5.73, 9.133, 21.66], [4.55, 0.04, 16.192], [3.041, 7.497, 16.07], [8.126, 3.879, 23.667], [0.642, 2.175, 19.488], [4.022, 5.315, 13.992], [1.744, 2.416, 17.775], [9.216, 5.835, 14.014], [2.626, 0.424, 12.889], [1.858, 3.932, 19.772], [5.012, 2.246, 17.662], [4.545, 1.077, 13.192], [5.82, 4.678, 15.671], [6.441, 8.724, 15.922], [3.175, 3.774, 18.156], [5.1, 8.378, 12.749], [8.251, 7.971, 16.291], [8.118, 5.687, 11.877], [1.905, 0.663, 14.908], [0.832, 2.671, 15.61], [8.299, 2.07, 11.14], [10.036, 5.709, 17.921], [0.936, 4.801, 12.098], [7.133, 1.767, 12.788], [1.772, 0.549, 19.771]]}, "structure_after_r2SCAN": {"cell_angstrom": [10.5, 10.5, 29.0], "elements": "O Si Si O O Si Si O O Si O O Si O O O O O Si O O O O O O O O O Si O O Si O O O Si Si O O O Si O O O Si O O Si O O Si Si Si O Si O O O O Si O O Si Si Si O Si Si O O O O O O Hf O Hf Hf O O O O Hf Hf O Hf O O O O O O Hf Hf O O Hf Hf O O Hf O O Hf Hf O O O O Hf Hf O O Hf O O Hf O O O O O Hf O O Hf O Hf O Hf O O O O Hf O O O Hf O O O O Hf O O Sr Zr O O O Sr Zr Zr Sr O O O Sr Zr O O O O", "tags": "01110100000101101000111101010101000000001111011110100011100101011101100111221122212122111222121122112212222111121121112212121211122222121122112111111111111111111111", "positions_angstrom": [[0.079, 10.281, 7.684], [6.243, 1.211, 13.562], [7.118, 6.141, 10.821], [1.084, 3.543, 9.851], [1.404, 2.57, 7.48], [7.226, 3.883, 8.942], [5.028, 10.358, 7.049], [2.867, 2.865, 5.37], [10.083, 4.404, 7.704], [9.795, 4.608, 6.093], [2.537, 8.238, 8.453], [8.628, 3.346, 9.458], [1.362, 2.436, 5.859], [8.976, 9.13, 11.715], [4.412, 1.771, 10.049], [9.0, 10.304, 5.525], [6.981, 7.788, 10.653], [5.268, 10.115, 8.628], [1.043, 3.939, 8.28], [8.203, 4.44, 5.741], [8.533, 9.19, 9.116], [5.643, 6.013, 11.566], [2.033, 2.334, 12.109], [0.56, 8.939, 10.074], [4.459, 1.349, 6.745], [0.96, 10.112, 12.384], [0.972, 0.906, 5.469], [4.005, 9.942, 11.082], [0.024, 10.211, 6.047], [3.106, 6.48, 11.799], [4.045, 9.175, 6.516], [4.665, 3.362, 10.372], [6.815, 3.069, 7.524], [0.403, 8.743, 5.526], [2.076, 5.134, 7.885], [9.358, 0.05, 8.737], [3.682, 5.298, 8.107], [0.218, 3.483, 5.332], [10.279, 6.094, 5.643], [7.656, 1.917, 5.406], [6.041, 1.45, 16.295], [0.563, 7.491, 12.288], [10.025, 2.933, 12.05], [4.263, 3.841, 11.88], [0.621, 7.326, 6.266], [4.06, 4.757, 9.635], [3.738, 4.184, 15.838], [5.041, 0.21, 10.137], [6.649, 10.378, 10.727], [2.228, 7.192, 6.055], [0.127, 9.0, 11.649], [4.264, 2.882, 6.216], [7.805, 0.562, 6.27], [8.265, 0.832, 7.815], [0.982, 3.354, 11.475], [6.284, 3.299, 10.164], [7.081, 5.496, 9.264], [6.435, 10.212, 6.266], [4.238, 3.925, 7.474], [1.504, 6.337, 11.575], [4.31, 6.599, 7.354], [1.251, 6.472, 9.997], [3.308, 7.849, 7.064], [4.3, 5.429, 12.235], [1.124, 7.801, 9.092], [9.591, 0.83, 10.107], [7.058, 3.302, 5.954], [7.802, 9.162, 10.544], [1.208, 5.466, 14.787], [5.545, 3.432, 5.337], [0.199, 7.421, 7.85], [6.722, 10.197, 14.014], [10.524, 7.706, 19.646], [2.604, 7.676, 19.432], [4.939, 4.207, 21.817], [1.057, 4.21, 23.292], [6.42, 9.583, 19.214], [3.999, 7.653, 17.912], [6.354, 5.962, 21.334], [3.825, 5.956, 21.529], [3.499, 0.705, 23.34], [8.252, 9.174, 18.566], [7.603, 2.456, 22.918], [1.372, 5.975, 19.235], [9.076, 5.957, 21.529], [7.604, 9.455, 22.918], [6.305, 2.239, 14.901], [3.451, 9.314, 13.769], [6.513, 7.388, 14.675], [8.748, 7.705, 23.341], [6.308, 4.21, 23.289], [6.352, 2.46, 21.332], [6.362, 2.368, 19.304], [2.354, 9.454, 22.919], [10.024, 2.451, 17.631], [7.72, 0.948, 19.378], [2.354, 5.956, 22.92], [4.94, 7.707, 21.818], [7.561, 3.955, 18.82], [5.789, 8.771, 17.429], [2.353, 2.456, 22.917], [1.058, 0.709, 23.291], [8.139, 6.368, 18.339], [10.191, 4.207, 21.817], [10.19, 7.708, 21.818], [1.057, 7.711, 23.294], [1.103, 2.46, 21.334], [10.402, 4.291, 19.62], [10.362, 0.729, 19.688], [9.524, 7.796, 17.794], [6.462, 5.764, 19.188], [3.826, 9.456, 21.529], [8.64, 4.638, 15.906], [2.949, 5.929, 15.344], [8.749, 0.705, 23.34], [5.302, 5.822, 17.596], [9.198, 0.565, 18.068], [5.142, 4.119, 19.654], [3.498, 7.703, 23.342], [3.825, 2.458, 21.528], [10.659, 9.623, 17.646], [9.075, 9.457, 21.529], [3.24, 9.911, 15.649], [3.5, 4.206, 23.343], [2.942, 9.431, 17.656], [10.189, 0.707, 21.816], [5.213, 0.664, 19.641], [9.213, 4.482, 17.758], [7.418, 0.687, 16.757], [4.939, 0.707, 21.816], [6.307, 0.711, 23.29], [1.105, 5.961, 21.335], [9.076, 2.458, 21.528], [6.307, 7.71, 23.293], [1.562, 9.594, 19.21], [1.104, 9.46, 21.333], [2.759, 5.914, 17.547], [5.43, 7.682, 19.649], [7.604, 5.956, 22.919], [6.354, 9.46, 21.334], [4.951, 0.304, 16.0], [3.57, 7.784, 15.88], [8.75, 4.206, 23.342], [1.215, 2.469, 19.163], [4.343, 5.698, 13.815], [2.286, 2.703, 17.458], [9.44, 6.183, 14.004], [2.827, 0.475, 12.706], [2.445, 4.21, 19.479], [5.516, 2.545, 17.4], [4.747, 1.199, 13.012], [6.233, 4.873, 15.313], [6.976, 8.925, 15.665], [3.74, 4.025, 17.87], [5.296, 8.381, 12.674], [8.836, 8.216, 15.938], [8.245, 5.676, 11.818], [2.234, 0.843, 14.735], [1.307, 2.947, 15.264], [8.523, 2.226, 11.073], [10.617, 6.024, 17.59], [1.096, 4.878, 12.09], [7.297, 1.902, 12.575], [2.339, 0.854, 19.47]]}, "run_times": ["melt and quench of 2 cells with the learned potential PET-MAD, 64 runs (164 atoms): 3,184 to 4,962 s each on 4 vCPUs (AMD EPYC, Intel Xeon).", "r²SCAN relaxation, 128 runs (164 atoms): 120 to 1,260 s each on 16 vCPUs (AMD EPYC, Intel Xeon).", "HSE06 single point, 4 runs (164 atoms): 461 to 1,024 s each on 16 vCPUs (AMD EPYC, Intel Xeon)."]}